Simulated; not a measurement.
{"subject": "Diffusion of one Ir adatom on monolayer 1T-PtS₂", "series": ["Adatoms on monolayer 1T-PtS₂, in which the adatom changes", "Ir adatoms on free-standing monolayers, in which the monolayer changes"], "substrate": "The cell has Pt₁₆S₃₂ and one adatom, in 14.09 × 14.09 Å at 60°, and is 18.0 Å high. The sheet is free-standing, with no atom held, and its unstrained r²SCAN+rVV10 lattice constant is 3.523 Å. The clean slab was relaxed in each semilocal method, also from one random shake, which found nothing lower by over 0.02 eV.", "method": {"r²SCAN+rVV10": "Plane-wave PAW in the DFT code, with a cutoff of 570 eV (the middle of a smooth one), 2 × 2 k-points centred on Γ, Gaussian smearing of 0.01 eV extrapolated to zero, and a dipole correction. Spin is collinear, with a free moment. Each site and saddle is converged to 0.03 eV/Å on DFT's own forces, and each saddle's DFT curvature along its path is negative or nearly zero, unless a doubt says otherwise. Forces had an SCF tolerance of 1e-6 eV an atom, which is looser than the default. Each energy had the default, and the program's search for lower electronic states.", "rev-vdW-DF2": "Converged in the same way at its own lattice constant (+0.8%), with a cutoff of 420 eV. r²SCAN+rVV10's points didn't give its barriers, so it had a search of its own, from those paths.", "PBEsol": "Converged in the same way at its own lattice constant (+0.3%), with a cutoff of 420 eV. r²SCAN+rVV10's points didn't give its barriers, so it had a search of its own, from those paths.", "HSE06+D3(BJ)": "Single points on r²SCAN+rVV10's structures, at 420 eV, with the search for lower electronic states. D3 has its published weights, under which its coefficients can jump along a path, so the barriers are HSE06's without it. Only each route's highest saddle was repeated.", "search": "The learned potential PET-MAD-S v1.6.0, corrected to this case's 77 r²SCAN+rVV10 points, proposed the structures. From 8 unlike places it found 10 sites and traced 23 paths between sites. Exchange with the surface's atoms isn't covered. Every energy here is DFT's, but which sites a saddle joins, and the stability of each point in other directions, rest on that corrected potential.", "left_out": "The energies have no zero-point or thermal part, and no spin–orbit coupling. The cell is neutral, and the surface has no defects but those named."}, "known_errors": ["Against 87 measured barriers on flat faces, mostly of metals, r²SCAN+rVV10's median error is 26% (0.08 eV), more often too high than too low, which misses our mark of 20%. Between cases that share an adatom or a substrate and differ by over 0.1 eV, it has the right order in 169 of 186 pairs, with a mean error of 47% of the mean difference. The measurements have errors too, and those of different laboratories sometimes differ severalfold. Only 9 of them aren't on metals (Ge(001), Si(001), TiO2(110), graphene), and there the median error is 31% (0.09 eV), or 26% in PBEsol.", "Against 26 measured adsorption energies of metal atoms, nearly all on metals, r²SCAN+rVV10's median error is 26% (0.53 eV; always guessing the measured median gives 15%), and it binds too strongly in 21. That misses our mark of 10%.", "A harder search from other starts, begun on another potential, was made for 10 random cases of this sort. It changed 1 of 8 barriers by over 0.03 eV (+0.03 eV), and 1 more had a value in only one of the searches. Rearranged structures are only met by chance, and it met one over 0.1 eV below the usual search's lowest in none of those cases. In one its lowest site was 0.4 eV (15%) higher.", "In 5 random cases on sheets, a wider cell changed barriers by a mean of 0.01 eV (2% of their mean size) and at most 0.02 eV, and adsorption energies by a mean of 0.03 eV (1% of their mean size) and at most 0.08 eV. In 1 case the larger cell gave no barrier."], "meanings": "An adsorption energy is from the clean slab and the free atom, and is negative where the atom binds. A barrier for hopping is the highest saddle on the lowest route that was found from the adatom's lowest site to a copy of it, less that site's energy. A structure counts as rearranged, and not as a site, if an atom of the slab has left its place, or if the adatom lies over 2 Å below where it would touch the slab from above (by covalent radii).", "doubts": ["Some of these results are doubtful; see the notes after them."], "energies_eV": {"barrier for hopping, in the easiest direction": {"r²SCAN+rVV10": 0.739, "rev-vdW-DF2": 0.727, "PBEsol": 0.689, "HSE06": 0.628}, "adsorption energy": {"r²SCAN+rVV10": -4.068, "rev-vdW-DF2": -4.344, "PBEsol": -4.855, "HSE06+D3(BJ)": -3.574}, "adsorption energy in the rearranged structure": {"r²SCAN+rVV10": -4.705}}, "agreement_between_methods": ["The barrier for hopping spans 0.111 eV among these 4 methods, or 16% of their mean size.", "The adsorption energy spans 1.281 eV among these 4 methods, or 30% of their mean size.", "They agree on the sign of each energy that more than one of them gives."], "routes_in_r²SCAN+rVV10": {"barrier for hopping, in the easiest direction": "Routes of this height span the whole plane. On the corrected potential one of them has 6 moves, of 0.4, 0.1, 1.2, 1.2, 1.2 and 1.2 Å, and advances by (1.8, 3.0) Å. A move of under 0.3 Å is the surface's own rearrangement, such as a dimer's flip. At its highest saddle it is mostly the surface's atoms that move."}, "sites_and_saddles_in_r²SCAN+rVV10": {"lowest site": {"nearest_neighbours_A": "1 S at 2.22, 2 S at 2.23, 1 Pt at 2.63", "height_over_the_clean_slab's_outermost_atom_A": 0.02, "most_displaced_atom_of_the_slab": "Pt, by 1.34 Å, with its neighbours 2 S at 2.25, 1 S at 2.27, 1 Ir at 2.63 Å", "adatom's_Bader_charge_e": 0.44, "adatom's_Hirshfeld_moment_muB": 0.55, "cell's_moment_muB": 1.0, "highest_filled_and_lowest_empty_level_at_the_sampled_k_points_from_the_vacuum_eV": {"r²SCAN+rVV10": [-5.88, -5.55], "HSE06+D3(BJ)": [-6.13, -5.27]}, "atoms_around_the_adatom_A": "Ir 0.00 0.00 0.00; S -1.92 1.11 0.13; S -0.43 -2.18 0.21; S 1.67 1.46 0.21; Pt -0.46 0.27 -2.58; S 1.50 -0.87 -2.56; Pt 3.22 0.19 -1.20; Pt 1.44 -2.89 -1.20; S -2.15 -1.22 -2.71; S -0.02 2.47 -2.71; S 3.22 -1.86 0.04; Pt -1.88 3.13 -1.28; Pt -3.65 0.06 -1.28; Pt 1.62 3.30 -1.26; Pt -2.05 -3.05 -1.26"}, "saddle of the hop": {"energy_over_the_lowest_site_eV": 0.739, "place": "0.2 Å from the site above Pt", "nearest_neighbours_A": "1 S at 2.22, 1 S at 2.29, 1 S at 2.31, 1 Pt at 2.65", "height_over_the_clean_slab's_outermost_atom_A": 0.88, "most_displaced_atom_of_the_slab": "S, by 0.54 Å", "adatom's_Bader_charge_e": 0.32, "adatom's_Hirshfeld_moment_muB": 1.26, "cell's_moment_muB": 3.0, "highest_filled_and_lowest_empty_level_at_the_sampled_k_points_from_the_vacuum_eV": {"r²SCAN+rVV10": [-5.39, -5.17], "HSE06+D3(BJ)": [-5.74, -4.87]}, "adatom's_rough_share_of_the_motion_along_the_path": 0.15, "atoms_around_the_adatom_A": "Ir 0.00 0.00 0.00; S 1.90 1.03 -0.48; S -1.97 0.84 -0.81; S -0.21 -2.07 -0.99; Pt -0.35 -0.28 -2.61; Pt 1.60 2.86 -2.02; S -0.13 1.90 -3.39; Pt 3.36 -0.14 -2.00; S 1.68 -1.12 -3.37; S -0.18 3.89 -0.84; Pt -1.91 2.87 -2.11; S 3.34 -2.21 -0.84; Pt 1.60 -3.17 -2.14"}, "other site 1": {"energy_over_the_lowest_site_eV": 0.011, "nearest_neighbours_A": "1 S at 2.21, 2 S at 2.23, 1 Pt at 2.65", "height_over_the_clean_slab's_outermost_atom_A": 0.08, "most_displaced_atom_of_the_slab": "Pt, by 1.35 Å, with its neighbours 1 S at 2.24, 1 S at 2.25, 1 S at 2.30, 1 Ir at 2.65 Å", "adatom's_Bader_charge_e": 0.43, "adatom's_Hirshfeld_moment_muB": 0.53, "cell's_moment_muB": 1.0, "highest_filled_and_lowest_empty_level_at_the_sampled_k_points_from_the_vacuum_eV": {"r²SCAN+rVV10": [-5.9, -5.47]}, "atoms_around_the_adatom_A": "Ir 0.00 0.00 0.00; S -1.88 1.17 0.12; S -0.35 -2.19 0.15; S 1.70 1.44 0.12; Pt -0.15 -0.09 -2.65; S 1.96 -0.85 -2.70; Pt 1.56 -2.82 -1.28; S -0.16 2.21 -2.73; Pt 3.39 0.22 -1.18; S -2.27 -0.85 -2.75; Pt -1.98 -2.88 -1.41; S 3.33 -1.85 0.03; Pt 1.60 3.21 -1.41; Pt -1.88 3.14 -1.32; Pt -3.69 0.17 -1.21; S -3.70 -1.92 -0.07"}, "rearranged structure": {"energy_over_the_lowest_site_eV": -0.636, "place": "beneath the surface", "nearest_neighbours_A": "1 S at 2.29, 1 S at 2.32, 1 S at 2.33, 1 S at 2.40, 1 S at 2.41, 1 Pt at 2.53", "height_over_the_clean_slab's_outermost_atom_A": -1.1, "most_displaced_atom_of_the_slab": "Pt, by 2.36 Å, with its neighbours 1 S at 2.17, 1 S at 2.36, 1 Ir at 2.53 Å", "adatom's_Bader_charge_e": 0.64, "adatom's_Hirshfeld_moment_muB": 0.32, "cell's_moment_muB": 1.0, "highest_filled_and_lowest_empty_level_at_the_sampled_k_points_from_the_vacuum_eV": {"r²SCAN+rVV10": [-6.15, -5.74]}, "atoms_around_the_adatom_A": "Ir 0.00 0.00 0.00; S 1.69 1.00 1.19; S -1.85 0.92 1.05; S -0.15 -2.08 1.06; S -0.03 2.02 -1.29; S 1.71 -1.05 -1.33; Pt -0.39 -0.81 -2.37; S -2.40 -1.38 -1.82; Pt 3.47 -0.01 -0.04; Pt 1.70 3.04 -0.01; Pt 1.66 -3.10 -0.12; Pt -1.85 3.00 -0.10; Pt -3.64 -0.07 -0.22; Pt -1.91 -3.12 -0.22; S 3.41 -2.08 1.16; S -0.11 4.03 1.19"}}, "in_the_other_searches": {"rev-vdW-DF2": {"lowest site": {"nearest_neighbours_A": "1 S at 2.10, 2 S at 2.57, 2 Pt at 2.59", "size_of_the_adatom's_moment_muB": 0.31}, "saddle of the easiest hop": {"nearest_neighbours_A": "1 S at 2.22, 1 S at 2.28, 1 S at 2.33, 1 Pt at 2.56", "size_of_the_adatom's_moment_muB": 0.0}}, "PBEsol": {"lowest site": {"nearest_neighbours_A": "1 S at 2.09, 2 S at 2.51, 2 Pt at 2.58", "size_of_the_adatom's_moment_muB": 0.29}, "saddle of the easiest hop": {"nearest_neighbours_A": "1 S at 2.16, 1 S at 2.24, 1 S at 2.48, 1 Pt at 2.57, 1 Pt at 2.69, 1 Pt at 2.78", "size_of_the_adatom's_moment_muB": 0.17}}}, "clean_surface": {"band_edges_on_a_Γ_centred_3x3_mesh_from_the_vacuum_eV": {"r²SCAN+rVV10": [-6.68, -4.6], "HSE06+D3(BJ)": [-7.04, -4.33]}, "the_same_at_the_k_points_of_the_adatom's_runs,_which_can_miss_the_edges": {"r²SCAN+rVV10": [-6.68, -4.6], "HSE06+D3(BJ)": [-7.08, -4.33]}}, "free_atom": {"moment_muB": {"r²SCAN+rVV10": 3.0, "rev-vdW-DF2": 3.0, "PBEsol": 3.0, "HSE06+D3(BJ)": 3.0}}, "notes_on_the_results": {"doubts": ["The search met a structure in which the atom has gone beneath the surface, or displaced or reacted with its atoms, and which is 0.64 eV lower in r²SCAN+rVV10, 0.63 eV lower in rev-vdW-DF2 and 0.67 eV lower in PBEsol. So any barriers are those of a metastable adatom, and the barrier to that structure, which wasn't calculated, may be lower.", "In r²SCAN+rVV10, rev-vdW-DF2 and PBEsol a path between sites that is lower than the hop leads down into a rearranged structure, on the corrected potential. It wasn't counted as a hop, so the atom may well sink or react before it hops, and no rates are given.", "In r²SCAN+rVV10 and HSE06+D3(BJ) the spin differs between a site and its saddle. The barrier assumes that it changes freely, and a crossing of the two states elsewhere on the path could lie higher."]}, "run_times": ["r²SCAN+rVV10 scan of a sheet's lattice constant in the DFT code (3 atoms): 19 s on 8 vCPUs (AMD EPYC).", "r²SCAN+rVV10 relaxation of a clean slab (48 atoms): 124 s on 16 vCPUs (AMD EPYC).", "search for sites and paths on the learned potential PET-MAD-S v1.6.0 (49 atoms): 171 s on 8 vCPUs (Intel Xeon).", "r²SCAN+rVV10 single points that steer the search in the DFT code, 12 runs (49 atoms): 13 to 26 s each on one H100.", "search for sites and paths on the learned potential PET-MAD-S v1.6.0, corrected to the DFT points so far, 2 runs (49 atoms): 1,336 to 7,194 s each on 8 vCPUs (AMD EPYC, Intel Xeon).", "search for sites and paths on the learned potential PET-MAD-S v1.6.0, corrected to the DFT points so far, 13 runs (49 atoms): 1,445 to 7,673 s each on 16 vCPUs (AMD EPYC, Intel Xeon).", "r²SCAN+rVV10 points that settle a minimum, and its search for lower states, in the DFT code, 5 runs (49 atoms): 36 to 82 s each on one H100.", "r²SCAN+rVV10 points that settle a saddle, and its search for lower states, in the DFT code, 3 runs (49 atoms): 63 to 152 s each on one H100.", "r²SCAN+rVV10 single point of a clean slab, with the search for lower states, in the DFT code (48 atoms): 245 s on 16 vCPUs (AMD EPYC 9755).", "r²SCAN+rVV10 states of a free atom in the DFT code (1 atoms): 242 s on 8 vCPUs (AMD EPYC).", "r²SCAN+rVV10 single point of a clean slab, for its band edges, in the DFT code (48 atoms): 8 s on one H100.", "rev-vdW-DF2 scan of a sheet's lattice constant in the DFT code (3 atoms): 51 s on 8 vCPUs (Intel Xeon).", "rev-vdW-DF2 relaxation of a clean slab, 2 runs (48 atoms): 15 to 245 s each on 16 vCPUs (Intel Xeon).", "rev-vdW-DF2 single point of a clean slab, with the search for lower states, in the DFT code (48 atoms): 75 s on 16 vCPUs (AMD EPYC 9755).", "rev-vdW-DF2 states of a free atom in the DFT code (1 atoms): 164 s on 8 vCPUs (AMD EPYC).", "rev-vdW-DF2 points that settle a minimum, and its search for lower states, in the DFT code, 4 runs (49 atoms): 34 to 56 s each on one H100.", "rev-vdW-DF2 points that settle a saddle, and its search for lower states, in the DFT code, 4 runs (49 atoms): 53 to 63 s each on one H100.", "rev-vdW-DF2 single points that steer the search in the DFT code, 8 runs (49 atoms): 10 to 19 s each on one H100.", "PBEsol scan of a sheet's lattice constant in the DFT code (3 atoms): 34 s on 8 vCPUs (Intel Xeon).", "PBEsol relaxation of a clean slab, 2 runs (48 atoms): 13 to 53 s each on 16 vCPUs (AMD EPYC, Intel Xeon).", "PBEsol single point of a clean slab, with the search for lower states, in the DFT code (48 atoms): 61 s on 16 vCPUs (AMD EPYC 9755).", "PBEsol states of a free atom in the DFT code (1 atoms): 30 s on 8 vCPUs (AMD EPYC).", "PBEsol points that settle a minimum, and its search for lower states, in the DFT code, 6 runs (49 atoms): 34 to 63 s each on one H100.", "PBEsol points that settle a saddle, and its search for lower states, in the DFT code, 7 runs (49 atoms): 37 to 55 s each on one H100.", "PBEsol single points that steer the search in the DFT code, 16 runs (49 atoms): 10 to 25 s each on one H100.", "HSE06+D3(BJ) single point of a clean slab, with the search for lower states, in the DFT code (48 atoms): 33 s on one H100.", "HSE06+D3(BJ) states of a free atom in the DFT code (1 atoms): 198 s on 8 vCPUs (AMD EPYC).", "HSE06+D3(BJ) single point of a clean slab, for its band edges, in the DFT code (48 atoms): 9 s on one H100.", "HSE06+D3(BJ) single points, with the search for lower states, in the DFT code (49 atoms): 49 s on one H100."]}